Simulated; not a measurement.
{"formula": "Cs3Cd2GeCl9", "space_group": "P-3m1", "property": "spin–orbit splittings at the band edges", "method": {"name": "r²SCAN with spin–orbit coupling", "program": "dft", "known_error": "In our tests on 11 semiconductors with no atom heavier than tellurium, r²SCAN's split-off energies were typically 5% under the measured ones (in Carrier and Wei, arXiv:cond-mat/0403409), while its gaps are usually too narrow, and its spin splittings have had only one test against measurement (Sakano et al., arXiv:1205.3005)."}, "notes": ["The bands, and so the gap, were made self-consistent with spin–orbit coupling, with no atom moved.", "The crystal has an inversion, which with time reversal keeps every level twofold, so no band's spins are split.", "The remaining notes are on the crystal's structure and ground state.", "The gap of a halide in r²SCAN+rVV10 is typically 25 to 35% too narrow, by our tests."], "values": {"r²SCAN_gap_without_the_coupling_eV": 1.95, "r²SCAN_gap_with_the_coupling_eV": 1.94, "valence_top_at": "H", "conduction_bottom_at": "A", "valence_spin_splitting_meV": 0, "valence_spin_splitting_coefficient_α_eV_Å": 0, "conduction_spin_splitting_meV": 0, "conduction_spin_splitting_coefficient_α_eV_Å": 0}, "structure": {"cell": {"a": 7.394, "c": 9.053}, "sites": [["Cs", "1a", 0, 0, 0], ["Cs", "2d", "1/3", "2/3", 0.333], ["Cd", "2d", "1/3", "2/3", 0.8339], ["Ge", "1b", 0, 0, 0.5], ["Cl", "3e", 0.5, 0, 0], ["Cl", "6i", 0.167, 0.833, 0.667]], "relaxed_in": "r²SCAN+rVV10", "starting_structure": "a calculated one from the Alexandria database"}, "ground_state": {"method": "r²SCAN+rVV10", "program": "dft", "energy_above_hull_meV_per_atom": 8, "magnetic_order": "none"}, "notes_on_the_results": {"notes": ["Without the coupling, neither edge is a threefold level that lies clear of the other bands, so no split-off energy is given."]}, "run_times": {"this_property": ["r²SCAN single point, 2 runs (15 atoms): 5 s (18 k-points) and 13 s (100 k-points) on 4 vCPUs.", "r²SCAN single point with band energies, 2 runs (15 atoms, 18 k-points): 17 s (bands at 11 k-points) and 18 s (bands at 25 k-points) on 4 vCPUs (Intel Xeon).", "r²SCAN+SOC single point with band energies (15 atoms, 18 k-points, with a search for the band edges over many further k-points): 11 s on 16 vCPUs (Intel Xeon).", "Together these used 6.5 vCPU-minutes."]}}